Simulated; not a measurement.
{"formula": "Rb2TcOCl5", "space_group": "I4mm", "property": "Bader charges", "method": {"name": "r²SCAN+rVV10, with Bader's analysis of the density", "program": "our DFT code", "known_error": "In our tests on over 100 crystals, our DFT code's and VASP's mean charges of an element differed by 0.01 e in the median, and by about 0.3 e at most, in perchlorates, where our DFT code's match a calculation with all the electrons."}, "notes": ["A Bader charge is not an oxidation state: in a salt it's usually smaller, and in an alloy it also counts how the atoms share the space.", "Our own script averages the atoms' charges, and gives any maximum of the density on a bond between two like atoms of a non-metal or metalloid to those atoms."], "caution": "The crystal's structure or ground state is in some doubt; see the notes after the results.", "values": {"mean_charges_e": {"Rb": 0.88, "Tc": 1.93, "O": -0.67, "Cl": -0.6}, "mean_basin_volumes_Å3": {"Rb": 26.6, "Tc": 11.6, "O": 18.6, "Cl": 29.4}}, "structure": {"cell": {"a": 7.101, "c": 9.173}, "sites": [["Rb", "4b", 0, 0.5, 0], ["Tc", "2a", 0, 0, 0.227], ["O", "2a", 0, 0, 0.047], ["Cl", "2a", 0, 0, 0.4948], ["Cl", "8c", 0.237, 0.237, 0.2504]], "relaxed_in": "r²SCAN+rVV10", "starting_structure": "a calculated one from the Alexandria database"}, "ground_state": {"method": "r²SCAN+rVV10", "program": "our DFT code", "energy_above_hull_meV_per_atom": 72, "magnetic_order": "none"}, "notes_on_the_results": {"notes": ["The remaining notes are on the crystal's structure and ground state.", "At its size, the gap in r²SCAN+rVV10 is typically 20 to 40% too narrow, by our tests, and can be under half the real one."]}, "run_times": {"this_property": ["Our DFT code, r²SCAN+rVV10 single point with Bader charges (9 atoms, 192 k-points): 35 s on 4 vCPUs (Intel Xeon)."]}}